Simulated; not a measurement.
{"material": "amorphous SiO₂/largely crystalline HfO₂ with an oxide layer of 75% Ge and 25% Be", "family": "dipole layers between amorphous silica and largely crystalline hafnia", "design": {"dopant": "Ge", "codopant": "Be", "share": 25}, "added_cations_1e14_per_cm2": {"Be": 1.81, "Ge": 5.44}, "method": "Learned potentials made this structure. NEP89 quenched the two films, and PET-MAD relaxed them, and then, with every mass set to 25 u, melted the middle of the stack at 5000 K, held it at 3200 K for 4.5 ps, cooled it to 1400 K in 9 ps and then to 100 K, and relaxed it. r²SCAN at 500 eV (PAW, Γ point, dipole correction) then relaxed it for up to 12 steps, towards 0.12 eV/Å. Atoms tagged 0 stayed where the potentials put them, and those tagged 2 moved as one body. The undoped stacks' and crystalline oxides' values were calculated beforehand in the DFT code, with the same PAW files. A threshold shift is the vacuum step of a blank, which is the same stack with a layer of HfO₂, less this stack's.", "check_against_measurements": "This method missed its check: for six elements, differences between mean shifts were 0.32 V off, where 0.25 was allowed and predicting no change gives 0.44. That supports a large change's direction, and not its size. The other quantities are unchecked. No measured shift was compared for Be. No measured shift was compared for Ge.", "limits": "There is no silicon channel, gate metal or fixed charge, and the layer was put at the interface by hand. The potentials have no explicit long-range electrostatics. PET-MAD's energies favour large dipoles more than r²SCAN's do, so it probably exaggerates differences between layers. The slab's free faces can set its gap. The melt's height is fixed by an assumed volume for each oxide, which the added thickness mostly repeats.", "note": "This is one small glass. Its step scatters from glass to glass by 0.6 to 1.2 V, depending on the layer, so only the mean of many is a prediction. A state's shares are as the DFT code divides it among the atoms, and another division would give other shares.", "zero_of_the_shifts": "The blank only adds HfO₂ to HfO₂, which should shift nothing, yet its vacuum step lies 0.26 ± 0.05 V from that of the stack with no layer, for an unknown cause. So the zero of these shifts is unsure by about that much, and those from the blank were mostly more negative than the measured ones. This layer's mean shift is negative from the blank and positive from the stack with no layer, so the calculation doesn't show which way it moves a threshold.", "threshold_shift_of_all_cells_V": {"mean": -0.013, "standard_error": 0.083, "cells": 125, "mean_from_the_stack_with_no_layer": 0.26}, "r2SCAN": {"vacuum_step_hafnia_less_silica_eV": -1.984, "slab_gap_eV": 4.19, "highest_filled_state_shares": {"O": 0.95, "Si": 0.02, "Hf": 0.01, "Ge": 0.0, "Be": 0.02}, "lowest_empty_state_shares": {"O": 0.41, "Si": 0.0, "Hf": 0.56, "Ge": 0.03, "Be": 0.0}, "threshold_shift_V": 0.459, "largest_force_left_eV_per_angstrom": 0.076, "dopants": {"Be": {"effective_coordination_number": 2.97, "oxygen_bond_angstrom": 1.545, "share_of_its_oxygens_on_Si": 0.6, "share_of_its_oxygens_on_Hf": 0.6}, "Ge": {"effective_coordination_number": 4.0, "oxygen_bond_angstrom": 1.755, "share_of_its_oxygens_on_Si": 0.38, "share_of_its_oxygens_on_Hf": 0.48}}, "Si_O_Si_bridges": 41, "oxygens_on_one_Si": 14, "O_O_bonds": 0}, "structure_from_the_learned_potentials": {"cell_angstrom": [10.5, 10.5, 29.0], "elements": "O Si Si O O O Si O O O O Si O Si Si O Si Si O O O Si Si O O O O O O O O O Si O O O Si Si O O O Si O O O O Si O Si O Si O O O O Si O O Si Si O O Si Si O O Si O Si O O O Hf O O Hf O O Hf O O O Hf Hf Hf O O Hf O O Hf O O Hf O O O Hf O O O O O O Hf Hf O O O O O O O O O O O Hf Hf O O O O O O Hf Hf O O Hf O O Hf Hf Hf O O O O Hf O Hf Hf Hf O O O O O O Ge Ge Be Be O Ge O Ge O O Ge O O Ge O O", "tags": "1101111001111010111110111011011110010100000000110000011001111100100100001221221122211221221112221111111221112112122212211121221222112222211112211111111111111111111111", "positions_angstrom": [[1.72, 2.425, 9.532], [1.664, 8.097, 9.629], [0.545, 3.571, 9.023], [0.532, 2.76, 12.241], [0.132, 4.418, 10.329], [8.357, 2.83, 12.159], [4.775, 2.271, 12.83], [4.433, 6.752, 5.436], [5.133, 9.379, 5.932], [8.53, 9.174, 10.534], [4.85, 5.481, 9.664], [1.072, 4.187, 11.682], [9.764, 0.988, 13.57], [8.955, 9.348, 7.073], [5.696, 0.128, 16.178], [5.259, 4.156, 5.492], [9.254, 7.749, 10.859], [0.413, 0.044, 14.289], [9.135, 7.347, 12.433], [5.648, 0.901, 13.023], [2.628, 4.066, 11.156], [8.358, 6.497, 8.326], [2.211, 8.99, 12.367], [5.714, 3.298, 12.029], [4.46, 2.039, 9.715], [4.256, 7.725, 7.874], [8.642, 6.594, 9.906], [0.785, 5.306, 12.797], [6.817, 6.023, 8.25], [4.452, 2.962, 14.252], [5.435, 9.649, 17.467], [3.812, 3.17, 16.58], [5.576, 0.782, 9.584], [9.848, 2.943, 8.049], [9.446, 10.3, 8.287], [0.876, 9.631, 12.996], [4.066, 5.213, 5.87], [3.07, 2.577, 10.51], [5.896, 3.523, 7.903], [5.955, 1.586, 5.977], [10.474, 4.151, 5.76], [6.244, 3.152, 6.357], [1.408, 8.662, 8.11], [2.59, 8.597, 5.869], [10.284, 9.016, 6.147], [8.441, 7.936, 7.647], [7.187, 3.849, 11.688], [9.642, 1.019, 10.783], [6.064, 0.06, 6.591], [7.864, 3.404, 6.17], [1.165, 8.214, 6.577], [2.559, 4.74, 5.423], [1.379, 4.453, 7.926], [7.238, 0.916, 9.73], [3.436, 1.876, 11.963], [1.242, 4.994, 6.374], [0.971, 6.608, 6.406], [2.539, 6.727, 9.489], [9.677, 1.868, 12.196], [8.703, 0.128, 9.786], [5.154, 10.096, 10.608], [7.133, 4.115, 10.087], [9.262, 3.897, 6.834], [3.867, 6.323, 8.663], [2.349, 9.095, 10.726], [5.434, 0.229, 8.09], [4.122, 8.143, 6.276], [0.286, 7.775, 10.388], [6.134, 4.733, 8.964], [9.126, 5.378, 7.476], [7.634, 10.082, 6.434], [3.843, 5.244, 7.469], [4.502, 4.909, 15.716], [5.544, 7.703, 21.761], [5.543, 10.427, 21.567], [0.171, 2.239, 18.189], [9.044, 7.703, 21.759], [7.296, 5.217, 23.522], [0.564, 8.278, 16.785], [5.4, 1.74, 18.42], [9.046, 10.426, 21.568], [0.293, 2.776, 23.572], [9.044, 3.924, 23.149], [8.977, 5.076, 19.435], [7.425, 2.238, 18.052], [3.793, 5.218, 23.522], [9.042, 2.452, 21.759], [3.901, 7.809, 17.548], [3.793, 8.025, 23.574], [7.294, 2.775, 23.577], [9.096, 10.083, 19.353], [0.295, 1.044, 19.915], [8.536, 5.958, 17.576], [9.045, 9.173, 23.151], [0.294, 8.025, 23.574], [0.295, 10.468, 23.524], [7.196, 9.103, 19.527], [2.179, 5.494, 19.263], [5.891, 7.079, 18.075], [7.323, 5.255, 12.472], [7.422, 6.439, 19.918], [7.351, 7.124, 14.674], [1.601, 3.73, 18.384], [0.293, 5.218, 23.522], [2.045, 3.923, 23.149], [5.433, 5.366, 19.331], [9.114, 0.912, 17.884], [9.487, 3.231, 19.37], [7.294, 10.466, 23.524], [3.688, 1.071, 19.99], [3.821, 6.567, 19.956], [9.046, 5.177, 21.565], [0.486, 9.21, 18.838], [2.045, 10.426, 21.567], [5.545, 5.177, 21.566], [5.545, 2.452, 21.762], [7.386, 1.066, 19.825], [5.545, 3.924, 23.149], [7.294, 6.588, 22.048], [9.094, 5.204, 14.7], [4.077, 5.588, 17.585], [0.249, 6.015, 19.832], [2.045, 2.452, 21.759], [6.947, 4.054, 18.93], [3.794, 2.776, 23.575], [3.794, 1.337, 22.05], [3.505, 2.53, 18.453], [7.295, 8.025, 23.576], [2.043, 5.177, 21.566], [2.044, 9.173, 23.15], [3.896, 4.032, 19.646], [1.993, 1.146, 17.985], [0.293, 6.587, 22.048], [5.545, 9.174, 23.151], [0.293, 1.337, 22.049], [2.044, 7.704, 21.758], [3.794, 10.467, 23.525], [1.68, 0.788, 14.982], [8.89, 3.338, 16.869], [2.063, 10.228, 19.471], [5.73, 8.342, 12.778], [7.293, 1.338, 22.05], [3.794, 6.588, 22.048], [5.487, 10.439, 19.408], [6.235, 9.65, 15.029], [6.494, 4.659, 15.928], [10.353, 9.608, 15.51], [2.001, 7.024, 17.922], [4.158, 0.666, 15.805], [2.364, 7.455, 12.842], [5.056, 9.907, 12.33], [8.303, 6.237, 13.502], [2.687, 0.003, 15.825], [3.98, 2.165, 15.441], [0.786, 6.986, 15.283], [1.687, 6.296, 13.955], [3.454, 9.806, 12.998], [5.885, 8.04, 14.512], [8.931, 8.458, 17.887], [4.697, 7.256, 15.566], [7.494, 7.64, 18.473], [2.483, 9.139, 16.599], [3.748, 9.128, 19.2], [8.216, 4.829, 16.185], [2.965, 5.332, 14.597], [6.748, 1.314, 16.383]]}, "structure_after_r2SCAN": {"cell_angstrom": [10.5, 10.5, 29.0], "elements": "O Si Si O O O Si O O O O Si O Si Si O Si Si O O O Si Si O O O O O O O O O Si O O O Si Si O O O Si O O O O Si O Si O Si O O O O Si O O Si Si O O Si Si O O Si O Si O O O Hf O O Hf O O Hf O O O Hf Hf Hf O O Hf O O Hf O O Hf O O O Hf O O O O O O Hf Hf O O O O O O O O O O O Hf Hf O O O O O O Hf Hf O O Hf O O Hf Hf Hf O O O O Hf O Hf Hf Hf O O O O O O Ge Ge Be Be O Ge O Ge O O Ge O O Ge O O", "tags": "1101111001111010111110111011011110010100000000110000011001111100100100001221221122211221221112221111111221112112122212211121221222112222211112211111111111111111111111", "positions_angstrom": [[1.7, 2.411, 9.51], [1.675, 8.096, 9.61], [0.545, 3.571, 9.023], [0.529, 2.752, 12.22], [0.102, 4.408, 10.31], [8.358, 2.889, 12.126], [4.779, 2.255, 12.699], [4.433, 6.752, 5.436], [5.133, 9.379, 5.932], [8.52, 9.216, 10.512], [4.851, 5.475, 9.667], [1.056, 4.172, 11.638], [9.67, 0.973, 13.456], [8.955, 9.348, 7.073], [5.596, 0.119, 15.915], [5.259, 4.156, 5.492], [9.256, 7.798, 10.814], [0.333, 0.046, 14.143], [9.124, 7.408, 12.389], [5.645, 0.894, 12.928], [2.616, 4.054, 11.125], [8.358, 6.497, 8.326], [2.204, 8.999, 12.299], [5.713, 3.271, 11.89], [4.446, 2.073, 9.663], [4.256, 7.725, 7.874], [8.655, 6.613, 9.901], [0.699, 5.335, 12.676], [6.817, 6.023, 8.25], [4.436, 2.993, 14.09], [5.319, 9.647, 17.205], [3.71, 3.179, 16.367], [5.566, 0.817, 9.559], [9.848, 2.943, 8.049], [9.446, 10.3, 8.287], [0.845, 9.642, 12.869], [4.066, 5.213, 5.87], [3.052, 2.574, 10.458], [5.896, 3.523, 7.903], [5.955, 1.586, 5.977], [10.474, 4.151, 5.76], [6.244, 3.152, 6.357], [1.408, 8.662, 8.11], [2.59, 8.597, 5.869], [10.284, 9.016, 6.147], [8.441, 7.936, 7.647], [7.182, 3.865, 11.616], [9.631, 1.081, 10.708], [6.064, 0.06, 6.591], [7.864, 3.404, 6.17], [1.165, 8.214, 6.577], [2.559, 4.74, 5.423], [1.379, 4.453, 7.926], [7.225, 0.948, 9.713], [3.419, 1.837, 11.886], [1.242, 4.994, 6.374], [0.971, 6.608, 6.406], [2.532, 6.715, 9.484], [9.649, 1.902, 12.126], [8.688, 0.16, 9.752], [5.115, 10.118, 10.549], [7.188, 4.115, 10.024], [9.262, 3.897, 6.834], [3.867, 6.323, 8.663], [2.385, 9.111, 10.671], [5.434, 0.229, 8.09], [4.122, 8.143, 6.276], [0.296, 7.814, 10.38], [6.134, 4.733, 8.964], [9.126, 5.378, 7.476], [7.634, 10.082, 6.434], [3.843, 5.244, 7.469], [4.428, 4.889, 15.482], [5.424, 7.732, 21.465], [5.423, 10.455, 21.271], [0.043, 2.264, 17.871], [8.924, 7.731, 21.463], [7.176, 5.245, 23.226], [0.44, 8.263, 16.597], [5.281, 1.752, 18.159], [8.926, 10.455, 21.272], [0.173, 2.805, 23.276], [8.924, 3.952, 22.853], [8.884, 5.092, 19.162], [7.31, 2.25, 17.77], [3.673, 5.246, 23.226], [8.922, 2.481, 21.463], [3.792, 7.812, 17.315], [3.673, 8.054, 23.278], [7.173, 2.804, 23.281], [8.983, 10.109, 19.083], [0.181, 1.071, 19.622], [8.478, 5.95, 17.309], [8.925, 9.202, 22.855], [0.174, 8.054, 23.278], [0.174, 10.496, 23.228], [7.071, 9.13, 19.248], [2.074, 5.493, 18.991], [5.791, 7.084, 17.789], [7.236, 5.292, 12.374], [7.313, 6.463, 19.633], [7.307, 7.097, 14.554], [1.488, 3.736, 18.126], [0.173, 5.246, 23.226], [1.924, 3.952, 22.853], [5.33, 5.371, 19.046], [9.0, 0.913, 17.608], [9.377, 3.249, 19.078], [7.174, 10.494, 23.228], [3.558, 1.09, 19.709], [3.715, 6.596, 19.66], [8.925, 5.205, 21.269], [0.364, 9.206, 18.623], [1.924, 10.454, 21.271], [5.424, 5.206, 21.27], [5.424, 2.481, 21.466], [7.274, 1.088, 19.539], [5.424, 3.952, 22.853], [7.173, 6.617, 21.752], [9.061, 5.167, 14.502], [3.969, 5.587, 17.338], [0.141, 6.043, 19.551], [1.924, 2.48, 21.463], [6.846, 4.072, 18.651], [3.674, 2.805, 23.279], [3.673, 1.365, 21.754], [3.365, 2.548, 18.206], [7.174, 8.053, 23.28], [1.923, 5.205, 21.27], [1.924, 9.201, 22.854], [3.783, 4.052, 19.384], [1.871, 1.158, 17.696], [0.173, 6.616, 21.752], [5.425, 9.202, 22.855], [0.172, 1.366, 21.753], [1.923, 7.732, 21.462], [3.674, 10.496, 23.229], [1.577, 0.822, 14.826], [8.816, 3.297, 16.591], [1.946, 10.25, 19.176], [5.689, 8.288, 12.594], [7.173, 1.366, 21.754], [3.673, 6.617, 21.752], [5.365, 10.46, 19.122], [6.152, 9.607, 14.806], [6.424, 4.607, 15.73], [10.256, 9.609, 15.345], [1.896, 7.032, 17.673], [4.067, 0.674, 15.558], [2.338, 7.461, 12.762], [5.036, 9.893, 12.257], [8.278, 6.252, 13.363], [2.599, 0.012, 15.62], [3.909, 2.178, 15.242], [0.65, 6.971, 15.113], [1.599, 6.303, 13.824], [3.449, 9.786, 12.971], [5.832, 7.981, 14.324], [8.822, 8.467, 17.634], [4.604, 7.208, 15.322], [7.378, 7.667, 18.213], [2.385, 9.147, 16.382], [3.637, 9.152, 18.95], [8.142, 4.808, 15.953], [2.829, 5.283, 14.457], [6.642, 1.307, 16.118]]}, "run_times": ["melt and quench of 2 cells with the learned potential PET-MAD, 64 runs (166 atoms): 2,776 to 7,722 s each on 4 vCPUs (AMD EPYC, Intel Xeon).", "r²SCAN relaxation, 128 runs (166 atoms): 108 to 814 s each on 16 vCPUs (AMD EPYC, Intel Xeon).", "HSE06 single point, 4 runs (166 atoms): 473 to 689 s each on 16 vCPUs (AMD EPYC)."]}